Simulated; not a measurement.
{"formula": "CaCu4P3", "space_group": "P4/mmm", "property": "optical response and colour of a metal", "method": {"name": "r²SCAN", "program": "dft", "known_error": "In our tests on 21 metals, its reflectance near 633 nm missed the measured one by 4 percentage points in the median, but by 19 to 28 in copper, TiN and AuAl₂, and in an earlier test by 38 in VN."}, "notes": ["The spectrum is that of independent particles, without local fields or spin–orbit coupling. The free electrons' damping isn't calculated, but taken as 0.1 eV. The transitions between bands are smeared by 0.1 eV, and their lifetimes, which would smooth peaks and dips, are left out.", "A reflectance is a flat surface's at normal incidence, and the colour is that of its mirror reflection in daylight. They and ε are means over polarisations. The film is free-standing and has that mean ε, and the sunlight is AM1.5G. The sphere is far smaller than the wavelength, and a value for a range is a mean over photon energy.", "r²SCAN puts the filled d bands of Cu too high, so any transitions from them begin too low, in a true metal by some tenths of an eV.", "The lowest plasmon is taken as the first energy at which ε₁ rises through zero with an ε₂ under 2, or under 5 if that zero is sharp. The strongest peak of energy loss can lie far higher. Over 8 eV ε₁ often grazes zero, so the plasmon can be many eV wide, and another zero could have counted. Its energy hasn't been tested against measurement."], "values": {"unscreened_plasma_energy_of_free_electrons_eV": 4.2, "least_unscreened_plasma_energy_over_polarisations_eV": 4.11, "polarisation_of_plasmon_and_onset": "none, as they are those of the mean ε", "lowest_plasmon_eV": 17.92, "interband_onset_eV": null, "reflectance_percent": {"450 nm": 40, "550 nm": 34, "633 nm": 32, "650 nm": 32}, "permittivity_at_633_nm": {"ε1": 6.7, "ε2": 8.3}, "interband_ε2": {"0.5 eV": 33, "0.75 eV": 14, "1 eV": 7.3, "1.25 eV": 4.1, "1.5 eV": 5.9, "2 eV": 8.0, "3 eV": 15, "5 eV": 8.6}, "colour_CIELAB": {"L*": 65, "a*": 1, "b*": -8, "C*": 8}, "sunlight_absorbed_by_an_opaque_piece_percent": 56, "daylight_through_a_10_nm_film_percent": 43, "width_of_hyperbolic_range_eV": 0.0, "absorption_of_a_small_sphere_in_water_um2_per_um3": {"400 to 700 nm": 9.2, "700 to 1350 nm": 13}, "mean_interband_ε2_from_800_to_2500_nm": 10}, "structure": {"cell": {"a": 3.976, "c": 7.422}, "sites": [["Ca", "1a", 0, 0, 0], ["Cu", "4i", 0, 0.5, 0.3221], ["P", "1b", 0, 0, 0.5], ["P", "2h", 0.5, 0.5, 0.1511]], "relaxed_in": "r²SCAN", "starting_structure": "a calculated one from the Alexandria database"}, "ground_state": {"method": "r²SCAN", "program": "dft", "energy_above_hull_meV_per_atom": 0, "magnetic_order": "none"}, "notes_on_the_results": {"notes": ["The free electrons' plasma energy is 4.20 eV (4.1 across c and 4.4 along c). The mean ε₁ first rises through zero at 1.29 eV, but with an ε₂ of 5.2 that is too damped to count as a plasmon. The lowest zero that is sharp, or has little loss, is the plasmon at 17.92 eV.", "Up to 8 eV, the mean ε₂ of the transitions between bands has local peaks of 17 at 3.2 eV and 9.1 at 7.2 eV. It is already over 1 at 0.3 eV, the lowest energy that is looked at, so no onset is given. A clear window, in which it stays under 1 just above the plasmon, is looked for only where the plasmon lies under 5 eV.", "At 633 nm, by axis, ε is 6.6 + 5.3i across c and 7.0 + 14i along c. Depending on the polarisation, it reflects 27% across c and 43% along c, a contrast of 16 points.", "Between 0.5 and 5 eV, a small sphere of it in water absorbs with its most prominent peak at 1.27 eV, where its cross-section for each volume is 24 μm² per μm³ and ε is −3.2 + 4.3i for the polarisation that absorbs most. By 5 eV that cross-section has risen further, to 54. The sphere's plasmon needs ε₁ near −3.5 and a small ε₂.", "From 3.90 eV to 4.50 eV, ε₁ is negative for one polarisation and positive for another, and that is the widest of several such stretches. But to count as hyperbolic it has to be larger in size than ε₂ in both, and no such range is 0.05 eV wide. Within that stretch it comes nearest at 4.20 eV, where ε is 1.7 + 11i across c and −0.95 + 9.2i along c."]}, "run_times": {"this_property": ["r²SCAN single point with independent-particle optics (8 atoms, 486 k-points, 42 empty bands, k·p interpolation between the k-points): 7.3 min on 4 vCPUs (AMD EPYC)."]}}